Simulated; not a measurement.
{"formula": "Mg2Rh3Al9", "space_group": "C2/c", "property": "Bader charges", "method": {"name": "r²SCAN, with Bader's analysis of the density", "program": "our DFT code", "known_error": "In our tests on over 100 crystals, our DFT code's and VASP's mean charges of an element differed by 0.01 e in the median, and by about 0.3 e at most, in perchlorates, where our DFT code's match a calculation with all the electrons."}, "notes": ["Sites are numbered by element in the order of the structure's list, and are given only where an element's atoms differ by 0.05 e or more.", "A Bader charge is not an oxidation state: in a salt it's usually smaller, and in an alloy it also counts how the atoms share the space.", "Our own script averages the atoms' charges, and gives any maximum of the density on a bond between two like atoms of a non-metal or metalloid to those atoms.", "Electrons between the atoms, as in an electride, count as an atom's unless the density has a maximum there."], "structure": {"cell": {"a": 12.834, "b": 7.419, "c": 10.256, "beta": 113.59}, "sites": [["Mg", "8f", 0.1656, 0.0837, 0.2501], ["Rh", "4c", 0.25, 0.25, 0], ["Rh", "8f", 0.0863, 0.2394, 0.4977], ["Al", "4e", 0, 0.3684, 0.25], ["Al", "8f", 0.0597, 0.0859, 0.9287], ["Al", "8f", 0.1026, 0.4176, 0.0596], ["Al", "8f", 0.108, 0.3103, 0.7475], ["Al", "8f", 0.2262, 0.4177, 0.4281]], "relaxed_in": "r²SCAN", "starting_structure": "a calculated one from the Alexandria database"}, "values": {"mean_charges_e": {"Mg": 1.62, "Rh": -4.56, "Al": 1.16}, "charges_of_unlike_sites_e": {"Al1": 0.82, "Al2": 1.35, "Al3": 1.31, "Al4": 0.8, "Al5": 1.35}, "mean_basin_volumes_Å3": {"Mg": 6.3, "Rh": 37.0, "Al": 11.1}}, "ground_state": {"method": "r²SCAN", "program": "our DFT code", "energy_above_hull_meV_per_atom": 28, "magnetic_order": "none"}, "run_times": {"this_property": ["Our DFT code, r²SCAN single point with Bader charges (28 atoms, 192 k-points): 61 s on 16 vCPUs (Intel Xeon)."]}}